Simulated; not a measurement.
{"formula": "Gd3In", "space_group": "Pm-3m", "property": "orbital make-up of the electronic states", "method": {"name": "r²SCAN, with Löwdin's projections of the states", "program": "our DFT code", "known_error": "In our tests on 61 crystals, our DFT code and VASP agreed within 0.05 eV on a centre and 1 point on a share nine times in ten, but another choice of orbitals often changes a share by 10 to 60% of itself, and typically moves a centre by 0.1 eV, or by 0.3 for an early metal's d and 0.7 for a metal's p."}, "notes": ["Our DFT code projects the states on free atoms' orbitals, made orthogonal by Löwdin's method, and our own script averages over energy, so counts and shares are approximate.", "A shell's centre is the mean energy of the middle 80% of its filled states, over all its element's atoms, and its marks are the means around their 10% and 90% points. Its count includes its share of the bonds, so a formally empty shell has one too.", "r²SCAN puts Gd's filled 4f states about 3 eV too high, and its empty ones too low.", "Energies are from the Fermi level, and states are counted down to −12 eV, or −17 for Gd 5d, In 5s and In 5p. A shell may have gaps between its marks, so its centre is a mean and needn't be a level. Weight in a distant band can pull a mark far out, and the centre too.", "Densities of states are of both spins, and are converged to about 5%, except beside narrow peaks and in dips. Those at the Fermi level are averaged over about 0.1 eV, so beside a steep edge they take in its tail.", "The rest of the states lies in shells that aren't named, such as most elements' outer s, or in no orbital, as between the atoms. Most metals' empty p shells aren't projected on, so their neighbours' counts and shares take in part of that weight.", "The d shell of Gd is wide enough to take in part of the neighbours' states, so its weight in the filled states and at the Fermi level can be too high.", "These states are calculated without spin–orbit coupling, which would split Gd 4f and In 5p.", "The remaining notes are on the crystal's structure and ground state.", "r²SCAN can choose the wrong magnetic order in a metal."], "caution": "The crystal's structure or ground state is in some doubt; see the notes after the results.", "values": {"filled_shells": {"Gd 5d": {"electrons_per_atom": 2.1, "centre_eV": -1.2, "lower_mark_eV": -3.6, "upper_mark_eV": -0.3}, "Gd 4f": {"electrons_per_atom": 7.0, "centre_eV": -5.44, "lower_mark_eV": -5.5, "upper_mark_eV": -5.4}, "In 5s": {"electrons_per_atom": 1.1, "centre_eV": -5.44, "lower_mark_eV": -6.0, "upper_mark_eV": -4.1}, "In 5p": {"electrons_per_atom": 2.5, "centre_eV": -1.33, "lower_mark_eV": -2.8, "upper_mark_eV": -0.4}}, "states_at_the_fermi_level_per_eV_per_atom": 0.73, "mean_states_per_eV_per_atom_in_ranges_from_the_fermi_level": {"−1.5 to 0 eV": 1.13, "−0.3 to 0 eV": 0.66, "0 to 0.3 eV": 0.58, "0 to 1.5 eV": 1.15}, "shares_at_the_fermi_level_percent": {"Gd 5d": 75, "In 5p": 8, "Gd 4f": 3, "the rest": 14}, "states_at_the_fermi_level_per_eV_per_atom_of_its_element": {"Gd 5d": 0.73, "Gd 4f": 0.026, "In 5s": 0.009, "In 5p": 0.23}}, "structure": {"cell": {"a": 4.887}, "sites": [["Gd", "3c", 0, 0.5, 0.5], ["In", "1a", 0, 0, 0]], "relaxed_in": "r²SCAN", "starting_structure": "a calculated one from the Materials Project"}, "ground_state": {"method": "r²SCAN", "program": "our DFT code", "energy_above_hull_meV_per_atom": 0, "magnetic_order": "ferromagnetic"}, "notes_on_the_results": {"notes": ["Within 1.5 eV of the Fermi level the density of states, per eV and atom and averaged over about 0.1 eV, is highest (4.27) at the upper end of that range. Within 1.5 eV of the Fermi level it is lowest (0.38) at +0.30 eV.", "The remaining notes are on the crystal's structure and ground state.", "Learned potentials relaxed some other structures of this formula and put them higher, and DFT didn't calculate them, so one may still be lower."]}, "run_times": {"this_property": ["Our DFT code, r²SCAN single point with density of states (4 atoms, 7×7×7 k-mesh, 14×14×14 k-mesh for the density of states, spin-polarised): 59 s on 4 vCPUs (Intel Xeon)."]}}